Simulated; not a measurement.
{"property": "adsorption energy", "adsorbate": "C4F6", "adsorbate_name": "hexafluorobutadiene", "adsorbate_formula": "C4F6", "surface": "a free monolayer of WS₂", "series": ["Adsorption of the fluorocarbons on a free monolayer of WS₂, changing the carbon frame", "Adsorption of C4F6 on layered materials, changing the material"], "definition": "The energy of the slab with one adsorbate, less those of the relaxed clean slab and the free adsorbate, so that a negative one means binding. It has no zero-point, thermal or spin–orbit term.", "method": "Plane-wave PAW DFT, with a dipole correction and Gaussian smearing of 0.01 eV, extrapolated to none. r²SCAN+rVV10 relaxed the slabs at a cutoff of 570 eV with a shifted 2×2 mesh. rev-vdW-DF2, RPBE-D3, HSE06-D3 and ωB97M-V are self-consistent single points on those structures, at 510 eV (570 for ωB97M-V). D3 is the dftd3 library's, with zero damping for RPBE and Becke–Johnson damping for HSE06. The free adsorbate is in a box, at Γ, relaxed from a conformer that the learned potential OrbMol chose. The DFT code's cutoffs are the middle of a smooth edge, and its single points have its search for lower electronic states. The slab's runs have no spin, and that with the adsorbate was tested for a magnetic state.", "slab": "The sheet has the bulk crystal's lattice, and one atom is held so that it can't drift. Its cell has 32 S and 16 W, and one adsorbate on one side, which is 0.72 per nm².", "search": "The learned potential PET-MAD with D3 and another learned potential proposed poses from 240 starts and 52 further moves. DFT took a few steps in 10 trials, and went on to relax 4. The search was for the whole molecule, and didn't look for its reactions, whose products may lie much lower. Starts were put in contact, so a barrier may lie between the gas and a structure here.", "known_errors": "Against 9 measured energies of hydrocarbons, N₂ and CO on graphite or graphene, r²SCAN+rVV10 passed our check. It missed them by 0.01 eV on average (3% of their mean), and changes between like cases by 0.02 eV (7%). The other methods' errors in the energies were 6% in rev-vdW-DF2 and 6% in RPBE-D3. None of those adsorbates had F, so this case counts as unchecked. In 76 adsorptions of molecules on silicon and, less often, its oxide and nitride, mostly weak ones, the mean differences from our values corrected to CCSD(T) were 8% (0.05 eV) for r²SCAN+rVV10, 10% for rev-vdW-DF2, 12% for ωB97M-V, 15% for RPBE-D3 and 17% for HSE06-D3. In 70 random cases, two searches that were at least as thorough as this one differed by over 0.05 eV in five (by up to 1.2 eV, or about 50%), and in a sixth only one of them found a minimum with the molecule whole. So a lower structure is missed in a few per cent or more. In 25 cases, 1.3 to 2 times the area moved the energy by 0.02 eV on average (1%), and 0.19 at most. In 27 cases on nine crystalline faces, a slab half as thick again moved it by 0.01 eV on average (1%) and 0.08 at most, but on rutile TiO₂(110) the thickness moved it by up to 0.3 eV (12%).", "adsorption_energy_eV": {"r²SCAN+rVV10": -0.46, "rev-vdW-DF2": -0.37, "RPBE-D3": -0.35, "HSE06-D3": -0.51, "ωB97M-V": -0.47}, "agreement": "The 5 functionals agree on the sign. They span 0.16 eV, or 35% of r²SCAN+rVV10's value.", "in_r²SCAN+rVV10": {"geometry": {"about": "A bond here is a distance within 0.4 Å of the sum of two covalent radii, or 0.3 Å with H.", "binding": "No atom of it is within bonding distance of the surface, and it has no ordinary hydrogen bond.", "pair_that_comes_nearest_to_a_bond_ang": {"adsorbate C to surface S": 3.45}, "height_of_its_lowest_F_over_the_outermost_S_ang": 3.08, "largest_move_in_the_slab_but_for_H_ang": {"S": 0.01}, "shortest_distance_to_its_periodic_images_ang": 6.77}, "parts_of_the_energy_eV": {"straining_the_slab": 0.0, "straining_the_adsorbate": 0.06, "joining_the_two_in_those_shapes": -0.52}, "rVV10's_term_within_the_whole_eV": -0.38, "bader_charges_e": {"net_on_the_adsorbate's_atoms": -0.03}, "dipole_of_the_free_adsorbate_debye": 1.0, "shift_of_the_vacuum_level_on_adsorption_eV": -0.06, "structure": {"about": "In Å, from the slab's nearest atom, with z along the outward normal.", "cell_ang": [[12.682, 0.0, 0.0], [-6.341, 10.983, 0.0], [0.0, 0.0, 24.0]], "adsorbate": ["F 2.18 -1.71 3.14", "C 1.04 -1.05 3.11", "F 1.22 0.25 3.09", "C -0.15 -1.67 3.12", "F -0.14 -3.01 3.15", "C -1.45 -1.04 3.12", "F -1.45 0.30 3.14", "C -2.63 -1.66 3.11", "F -3.77 -1.00 3.14", "F -2.81 -2.95 3.09"], "nearest_atoms_of_the_slab": ["S 0.00 0.00 0.00", "S -1.58 -2.75 0.00", "S -3.16 0.00 0.01", "S 1.58 -2.75 0.01", "S -4.75 -2.74 0.01", "S 3.17 0.00 0.01", "S -1.58 2.74 0.01", "S 1.59 2.74 0.01", "S -3.17 -5.49 0.01", "S 0.00 -5.49 0.01"]}}, "orbital_levels_from_the_vacuum_eV": {"about": "A thin slab's edges differ from a thick crystal's, and may be those of either face. An empty level within 1.2 eV of the vacuum is left out.", "r²SCAN+rVV10": {"clean_slab_over_the_whole_zone": {"highest_filled": -5.95, "lowest_empty": -3.98}, "free_adsorbate": {"highest_filled": -6.39, "lowest_empty": -1.8}, "clean_slab_on_the_mesh": {"highest_filled": -6.01, "lowest_empty": -3.9}, "with_the_adsorbate_on_the_mesh": {"highest_filled": -5.93, "lowest_empty": -3.84, "shares_of_those_on_the_adsorbate": [0.58, 0.0]}}, "HSE06": {"clean_slab_over_the_whole_zone": {"highest_filled": -6.12, "lowest_empty": -3.79}, "free_adsorbate": {"highest_filled": -7.12, "lowest_empty": -1.49}, "clean_slab_on_the_mesh": {"highest_filled": -6.19, "lowest_empty": -3.69}, "with_the_adsorbate_on_the_mesh": {"highest_filled": -6.13, "lowest_empty": -3.64, "shares_of_those_on_the_adsorbate": [0.0, 0.0]}}}, "runs_below": "They are those on the slab with its adsorbate, and any that ran out of memory. The references' had like inputs, and are left out with their warnings. The first steps were stopped after six on purpose, which the DFT code can call a failure.", "run_times": ["relaxations with a learned potential, and not DFT (58 atoms): 25 s on one shared H100.", "search for poses with the learned potential PET-MAD-S 1.6.0 and D3 (58 atoms): 697 s on 16 vCPUs (Intel Xeon).", "r²SCAN+rVV10 first steps from several poses in the DFT code, 3 runs (58 atoms): 622 to 1,338 s each on 8 vCPUs (Intel Xeon).", "r²SCAN+rVV10 relaxation, 2 runs (58 atoms): 55 to 1,081 s each on 8 vCPUs (AMD EPYC, Intel Xeon).", "r²SCAN+rVV10 single point, 2 runs (58 atoms): 820 to 960 s each on 8 vCPUs (Intel Xeon).", "rev-vdW-DF2 and RPBE single points (58 atoms): 88 s on 8 vCPUs (AMD EPYC).", "HSE06 single point (58 atoms): 860 s on 8 vCPUs (AMD EPYC).", "run in the DFT code that needed more memory: 1,764 s on 8 vCPUs (AMD EPYC).", "ωB97M-V single point (58 atoms): 4,600 s on 16 vCPUs (Intel Xeon)."]}